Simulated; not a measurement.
{"formula": "Rb2NiMnSe4", "space_group": "Fddd", "property": "relaxed structure and formation energy", "method": {"name": "r²SCAN+rVV10", "program": "dft", "known_error": "On compounds with a large volume per atom in our tests, it missed measured formation enthalpies by 0.06 eV per atom and volumes by 1.7% on average. Its competing phases and elements may have used any of our builds. Put on one zero, their energies agreed within 0.13 meV per atom in nine of ten, but about one magnetic run in fifty ended in another state."}, "notes": ["A learned potential took the relaxation's first steps, and DFT finished it. No distortion of lower symmetry was looked for, except any that an order of spins or orbitals brings, so the crystal may be unstable against one.", "The hull is built from a list of measured and predicted phases of these elements, in the same method. Most of those were relaxed by a learned potential and then loosely by DFT, which in a few left the potential's cell as it was.", "In our tests the cohesive energies of 22 transition metals missed by 0.4 eV per atom on average, and a compound carries its elements' errors in proportion.", "The states at the Fermi level are averaged over about 0.1 eV.", "Our list of phases has no other structure of this formula, so none was compared.", "Without a U, r²SCAN+rVV10 can turn an insulating sulfide or selenide with moments into a metal, as r²SCAN did GaV₄S₈ in our tests, though most such metals had no gap in HSE06 either.", "r²SCAN+rVV10 can give a metal moments that are too large, or that the real one lacks, and can choose the wrong order."], "values": {"formation_energy_eV_per_atom": -0.878, "energy_above_hull_meV_per_atom": 65, "cohesive_energy_eV_per_atom": 3.48, "band_gap_eV": 0.0, "states_at_fermi_level_per_eV_per_atom": 0.37, "unenhanced_sommerfeld_coefficient_mJ_per_K2_per_mol_of_atoms": 0.88, "density_g_per_cm3": 4.4, "volume_Å3_per_atom": 28.33, "magnetic_order": "antiferromagnetic", "kind_of_order_is_decided_in_this_method": true, "net_moment_μB_per_formula_unit": 0.0, "dimensions_of_bonding": 3, "is_polar": false, "nearest_neighbours_Å": {"Ni–Se": 2.33, "Mn–Se": 2.34, "Rb–Se": 3.51}, "neighbours": {"Rb": "8 Se at 3.51 to 3.62 Å", "Ni": "4 Se at 2.33 Å and 2 Mn at 2.86 Å [NiSe₄ tetrahedron, angles 105 to 112°]", "Mn": "4 Se at 2.34 Å and 2 Ni at 2.86 Å [MnSe₄ tetrahedron, angles 104 to 113°]", "Se": "1 Ni at 2.33 Å, 1 Mn at 2.34 Å (Ni–Se–Mn 75°) and 4 Rb at 3.51 to 3.62 Å"}, "shortest_distances_of_other_pairs_Å": {"Rb–Ni": 4.0, "Rb–Mn": 4.0}, "lowest_mixture_of_other_formulas": [{"formula": "Rb2Mn3Se4", "space_group": "Ibam", "share_of_atoms": 0.375, "formation_energy_eV_per_atom": -1.199, "structure_is_from": "the Materials Project"}, {"formula": "Rb2Se3", "space_group": "Cmc2_1", "share_of_atoms": 0.278, "formation_energy_eV_per_atom": -0.967, "structure_is_from": "the Materials Project"}, {"formula": "Rb2Ni3Se4", "space_group": "Fddd", "share_of_atoms": 0.25, "formation_energy_eV_per_atom": -0.749, "structure_is_from": "the Materials Project"}, {"formula": "Ni3Se4", "space_group": "Fd-3m", "share_of_atoms": 0.097, "formation_energy_eV_per_atom": -0.378, "structure_is_from": "the Materials Project"}], "energy_above_that_mixture_meV_per_atom": 65}, "structure": {"origin_choice": 2, "cell": {"a": 5.713, "b": 13.384, "c": 23.712}, "sites": [["Rb", "16g", 0.125, 0.125, 0.305], ["Ni", "8a", 0.125, 0.125, 0.125], ["Mn", "8b", 0.125, 0.125, 0.625], ["Se", "32h", 0.1277, 0.2784, 0.8193]], "relaxed_in": "r²SCAN+rVV10", "before_relaxation": {"source": "a calculated one from the Alexandria database", "space_group": "Fddd", "origin_choice": 2, "cell": {"a": 5.639, "b": 13.933, "c": 24.186}, "sites": [["Rb", "16g", 0.125, 0.125, 0.3047], ["Ni", "8a", 0.125, 0.125, 0.125], ["Mn", "8b", 0.125, 0.125, 0.625], ["Se", "32h", 0.1196, 0.2807, 0.8211]]}}, "notes_on_the_results": {"notes": ["Through its 4 Se, Ni shares edges with 2 Mn. Through its 4 Se, Mn shares edges with 2 Ni. That count leaves out Rb.", "The formation energy is relative to bcc Rb, ferromagnetic fcc Ni, antiferromagnetic δ-Mn (lower in r²SCAN+rVV10 than its usual form) and trigonal Se."]}, "run_times": {"relaxation_and_ground_state": ["The learned potential PET-OMat, first guess at the structure, which DFT may not use (16 atoms): 8 s on 4 vCPUs (AMD EPYC).", "r²SCAN+rVV10 single point (16 atoms, 20 k-points, spin-polarised): 4.1 min on 4 vCPUs (Intel Xeon).", "r²SCAN+rVV10 relaxation, 2 runs (16 atoms, spin-polarised): 42 s (80 k-points, 6 steps) and 81 s (225 k-points, 4 steps) on 16 vCPUs (Intel Xeon).", "r²SCAN+rVV10 single point, 17 runs (spin-polarised): from 19 s (16 atoms, 160 k-points, light settings) to 90 s (32 atoms, 80 k-points, light settings) on 16 vCPUs, summing to 14 min.", "r²SCAN+rVV10 single point with band energies (16 atoms, 225 k-points, bands at 130 k-points, spin-polarised): 2.5 min on 16 vCPUs (Intel Xeon).", "Together these used 5.4 vCPU-hours."]}}